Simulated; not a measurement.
{"formula": "CaSc2Po4", "space_group": "P2/m", "property": "spin–orbit splittings at the band edges", "method": {"name": "r²SCAN with spin–orbit coupling", "program": "dft", "known_error": "In our tests on 11 semiconductors with no atom heavier than tellurium, r²SCAN's split-off energies were typically 5% under the measured ones (in Carrier and Wei, arXiv:cond-mat/0403409), while its gaps are usually too narrow, and its spin splittings have had only one test against measurement (Sakano et al., arXiv:1205.3005)."}, "notes": ["The bands, and so the gap, were made self-consistent with spin–orbit coupling, with no atom moved.", "The remaining notes are on the crystal's structure and ground state.", "Nearly all the compounds of Po from which the hull is built are copies of like elements' compounds, so a missing competing phase is likelier than usual.", "Without spin–orbit coupling, the gap in r²SCAN+rVV10 of a compound of Pb, Bi or Po can be far wider than the real one, as it is in PbTe and Bi₂Te₃.", "With spin–orbit coupling a gap in r²SCAN+rVV10 is usually too narrow, so it needn't be nearer the real one than the gap without."], "values": {"r²SCAN_gap_without_the_coupling_eV": 0.3, "r²SCAN_gap_with_the_coupling_eV": 0.0}, "structure": {"cell": {"a": 7.368, "b": 4.31, "c": 7.732, "beta": 107.66}, "sites": [["Ca", "1a", 0, 0, 0], ["Sc", "1f", 0, 0.5, 0.5], ["Sc", "1g", 0.5, 0, 0.5], ["Po", "2m", 0.2489, 0, 0.7334], ["Po", "2n", 0.2667, 0.5, 0.2625]], "relaxed_in": "r²SCAN+rVV10", "starting_structure": "a guess, made by putting other elements into a structure that a learned potential had relaxed, and scaling its cell"}, "ground_state": {"method": "r²SCAN+rVV10", "program": "dft", "energy_above_hull_meV_per_atom": 26, "magnetic_order": "none"}, "notes_on_the_results": {"notes": ["With the coupling any gap is under 0.05 eV in this functional, so there are no band edges to tell of.", "The remaining notes are on the crystal's structure and ground state.", "Spin–orbit coupling takes the ground state's density of states at the Fermi level from 0.00 to 0.09 per eV per atom."]}, "run_times": {"this_property": ["r²SCAN single point, 2 runs (7 atoms): 12 s (36 k-points) and 37 s (168 k-points) on 4 vCPUs (Intel Xeon).", "r²SCAN single point with band energies (7 atoms, 96 k-points, bands at 144 k-points): 14 s on 16 vCPUs (Intel Xeon).", "r²SCAN single point with band energies (7 atoms, 96 k-points, bands at 5 k-points): 30 s on 4 vCPUs (Intel Xeon).", "r²SCAN+SOC single point with band energies (7 atoms, 60 k-points, with a search for the band edges over many further k-points): 6.8 min on 16 vCPUs (Intel Xeon).", "Together these used 2.0 vCPU-hours."]}}